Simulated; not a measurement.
{"material": "ZrGe on H-terminated diamond(001)", "family": "contacts to diamond", "design": {"semiconductor": "diamond", "face": "(001)", "contact": "ZrGe", "termination": "H"}, "name": "ZrGe on H-terminated diamond(001)", "semiconductor": "diamond", "semiconductor_face": "(001)", "contact": "ZrGe", "contact_structure": "FeB type", "contact_space_group": "Pnma", "spin": "none, so any magnetic order is left out", "terminating_element": "H", "segregated_element": null, "method": "Periodic cells of alternating semiconductor and contact, each with two interfaces and its own orientation of the contact, which takes the strain. The learned potential PET-MAD chose each cell's endings and arrangement. Our DFT code then relaxed all but the semiconductor's middle in r²SCAN (PAW, 480 eV). A barrier joins r²SCAN's Fermi level to the bulk's HSE06 band edges through the electrostatic potential in that middle, with spin–orbit coupling in the valence edge. It and the interface energy are means of the cell's two interfaces. The interface energy is against the bulk semiconductor and the strained contact, whose strain energy is the learned potential's, at the chemical potentials given, which are in the middle of any range that is left free, and against the pure element for any added atoms. That with no reservoir has each cell at the potentials that favour it least, of those that the two crystals allow. A relaxation has settled once its forces are under 0.12 eV/Å and the next step promises under 0.03 eV, or once they are under 0.35 eV/Å and two steps have gained under 0.03 eV.", "check_against_measurements": {"summary": "This method failed its comparison with measurements on such contacts. Against published hole barriers of 38 contacts on bare or terminated diamond, it was 0.62 eV off (root mean square), and 0.31 eV too high on average. The difference between two contacts or terminations was 0.66 eV off, which ties with the 0.67 eV of predicting none. Compounds and interface energies are unchecked. That comparison came before terminated faces were made to keep their order, and a rerun of most of those cases was no better. The calculated gap is 5.30 eV, against a measured 5.47 (as quoted by Baumann and Nemanich, Journal of Applied Physics 83, 2072, 1998). So these values are this method's, and aren't known to be a real contact's.", "properties": {}}, "notes": ["every interface is clean and at 0 K; the search lets the outer 3 to 4 Å of each crystal mix, which for a reactive metal can take up most or all of the contact, as that may be only 11 Å thick", "the search is short and can miss the lowest arrangement, and the barriers have no image lowering or band bending", "the k-mesh is shifted to leave out the zone's centre, so states at a band's very edge aren't sampled; a negative barrier means that the Fermi level lies in the band, and its size is rough", "VASP supplied the band edges' small steps from the k-mesh to the true extrema, and the spin–orbit shift", "each face has one terminating atom for each of its outer atoms, and the search favoured arrangements that keep that layer on it under the contact"], "caution": "Some of these results are doubtful; see the notes after them.", "electron_barrier_eV": 4.68, "hole_barrier_eV": 0.62, "hse06_band_gap_eV": 5.3, "interface_energy_J_per_m2": 1.66, "interface_energy_with_no_reservoir_J_per_m2": 1.66, "values_are": "means over the cells", "cells_without_a_result": 0, "barrier_standard_error_eV": 0.23, "barrier_standard_error_is": "from these cells' scatter", "chemical_potentials_against_the_elements_eV": {"C": 0.0, "Zr": -0.88, "Ge": -0.88}, "cells": [{"contact_face": "(011)", "contact_strains_percent": [6.7, 0.2], "area_angstrom2": 50.7, "formula": "C184H16Ge16Zr16", "electron_barrier_eV": 4.9, "hole_barrier_eV": 0.39, "interface_energy_J_per_m2": 1.82, "k_mesh": [4, 4, 1], "largest_force_eV_per_angstrom": 0.273, "relaxation_settled": true, "thickest_mixed_layer_angstrom": 0.0, "contact_atoms": 32, "contact_atoms_over_3.6_angstrom_from_the_semiconductors": 32, "structure_from_the_learned_potential": {"lattice_angstrom": [[5.035, 5.035, 0.0], [-5.035, 5.035, 0.0], [0.385, -2.254, 38.181]], "species": ["Ge", "Ge", "Ge", "Ge", "Zr", "Zr", "Zr", "Zr", "Ge", "Ge", "H", "H", "H", "H", "H", "H", "H", "H", "C", "C", "C", "C", "C", "C", "C", "C", "C", "C", "C", "C", "C", "C", "C", "C", "C", "C", "C", "C", "C", "C", "C", "C", "C", "C", "C", "C", "C", "C", "C", "C", "C", "C", "C", "C", "C", "C", "C", "C", "C", "C", "C", "C", "C", "C", "C", "C", "C", "C", "C", "C", "C", "C", "C", "C", "C", "C", "C", "C", "C", "C", "C", "C", "C", "C", "C", "C", "C", "C", "C", "C", "C", "C", "C", "C", "C", "C", "C", "C", "C", "C", "C", "C", "C", "C", "C", "C", "C", "C", "C", "C", "C", "C", "C", "C", "C", "C", "C", "C", "C", "C", "C", "C", "C", "C", "C", "C", "C", "C", "C", "C", "C", "C", "C", "C", "C", "C", "C", "C", "C", "C", "C", "C", "C", "C", "C", "C", "C", "C", "C", "C", "C", "C", "C", "C", "C", "C", "C", "C", "C", "C", "C", "C", "C", "C", "C", "C", "C", "C", "C", "C", "C", "C", "C", "C", "C", "C", "C", "C", "C", "C", "C", "C", "C", "C", "C", "C", "C", "C", "C", "C", "C", "C", "C", "C", "C", "C", "C", "C", "C", "C", "C", "C", "H", "H", "H", "H", "H", "H", "H", "H", "Ge", "Ge", "Zr", "Zr", "Zr", "Zr", "Ge", "Ge", "Ge", "Ge", "Zr", "Zr", "Zr", "Zr", "Ge", "Ge", "Ge", "Ge", "Zr", "Zr", "Zr", "Zr"], "cartesian_positions_angstrom": [[-4.264, 5.472, -16.265], [0.261, 5.99, -16.271], [-2.365, 2.411, -15.738], [2.234, 2.854, -15.738], [-1.971, 5.094, -14.818], [-0.125, 8.271, -14.808], [-0.132, 1.951, -14.199], [1.755, 5.078, -14.198], [-2.498, 7.49, -13.289], [-2.752, 2.722, -13.289], [-0.003, 1.244, -10.705], [0.009, 3.784, -10.721], [-0.01, 8.818, -10.711], [-2.505, 6.28, -10.719], [2.518, 6.273, -10.725], [-2.517, 3.797, -10.706], [2.518, 3.788, -10.722], [0.012, 6.278, -10.712], [-0.002, 0.803, -9.702], [-0.006, 9.257, -9.709], [0.004, 4.221, -9.716], [-2.513, 5.846, -9.715], [-2.515, 4.23, -9.703], [0.007, 5.84, -9.709], [2.518, 4.226, -9.72], [2.523, 5.842, -9.719], [3.772, 6.2, -8.898], [-1.255, 6.198, -8.901], [-3.778, 3.874, -8.902], [3.77, 3.867, -8.899], [-3.772, 6.2, -8.902], [-1.253, 3.869, -8.9], [1.263, 3.867, -8.905], [1.269, 6.196, -8.901], [-1.257, 2.517, -8.088], [-1.257, 7.549, -8.089], [1.259, 2.515, -8.09], [1.256, 7.554, -8.096], [3.778, 5.033, -7.912], [-3.777, 5.037, -7.913], [-1.257, 5.033, -7.91], [1.261, 5.031, -7.915], [0.002, 7.549, -7.165], [-2.517, 7.552, -7.166], [-2.521, 2.515, -7.167], [0.002, 2.519, -7.162], [0.004, 5.032, -7.063], [-2.518, 5.033, -7.063], [2.518, 5.033, -7.064], [0.0, 10.064, -7.062], [2.52, 6.306, -6.227], [0.003, 6.305, -6.226], [0.002, 1.27, -6.227], [-2.522, 6.307, -6.224], [2.515, 3.76, -6.224], [0.001, 3.761, -6.221], [-2.517, 3.76, -6.224], [0.001, 8.792, -6.221], [1.261, 8.795, -5.336], [1.261, 6.307, -5.338], [-1.258, 6.308, -5.34], [-1.257, 1.27, -5.34], [1.258, 3.763, -5.333], [1.257, 1.273, -5.334], [-1.258, 3.761, -5.337], [-1.261, 8.797, -5.338], [-3.779, 5.033, -4.453], [-1.258, 5.035, -4.454], [3.777, 5.034, -4.456], [1.26, 5.036, -4.452], [-1.259, 2.515, -4.446], [1.26, 7.55, -4.443], [-1.259, 7.553, -4.445], [1.257, 2.517, -4.441], [0.0, 0.0, -3.561], [0.0, 2.518, -3.561], [-2.518, 2.518, -3.561], [-2.518, 5.036, -3.561], [2.518, 2.518, -3.561], [2.518, 5.036, -3.561], [0.0, 5.036, -3.561], [0.0, 7.553, -3.561], [0.0, 1.259, -2.67], [0.0, 3.777, -2.67], [-2.518, 3.777, -2.67], [-2.518, 6.294, -2.67], [2.518, 3.777, -2.67], [2.518, 6.294, -2.67], [0.0, 6.294, -2.67], [0.0, 8.812, -2.67], [-3.777, 3.777, -1.78], [1.259, 1.259, -1.78], [-1.259, 1.259, -1.78], [-1.259, 3.777, -1.78], [-1.259, 6.294, -1.78], [3.777, 3.777, -1.78], [1.259, 3.777, -1.78], [1.259, 6.294, -1.78], [-3.777, 5.036, -0.89], [1.259, 2.518, -0.89], [-1.259, 2.518, -0.89], [-1.259, 5.036, -0.89], [-1.259, 7.553, -0.89], [3.777, 5.036, -0.89], [1.259, 5.036, -0.89], [1.259, 7.553, -0.89], [-2.518, 2.518, 0.0], [-2.518, 5.036, 0.0], [0.0, 0.0, 0.0], [0.0, 2.518, 0.0], [0.0, 5.036, 0.0], [0.0, 7.553, 0.0], [2.518, 2.518, 0.0], [2.518, 5.036, 0.0], [-2.518, 3.777, 0.89], [-2.518, 6.294, 0.89], [0.0, 1.259, 0.89], [0.0, 3.777, 0.89], [0.0, 6.294, 0.89], [0.0, 8.812, 0.89], [2.518, 3.777, 0.89], [2.518, 6.294, 0.89], [-1.259, 1.259, 1.78], [-1.259, 3.777, 1.78], [-3.777, 3.777, 1.78], [1.259, 1.259, 1.78], [1.259, 3.777, 1.78], [1.259, 6.294, 1.78], [-1.259, 6.294, 1.78], [3.777, 3.777, 1.78], [-1.259, 2.518, 2.67], [-1.259, 5.036, 2.67], [-3.777, 5.036, 2.67], [1.259, 2.518, 2.67], [1.259, 5.036, 2.67], [1.259, 7.553, 2.67], [-1.259, 7.553, 2.67], [3.777, 5.036, 2.67], [0.0, 0.0, 3.561], [0.0, 2.518, 3.561], [-2.518, 2.518, 3.561], [-2.518, 5.036, 3.561], [2.518, 2.518, 3.561], [2.518, 5.036, 3.561], [0.0, 5.036, 3.561], [0.0, 7.553, 3.561], [2.519, 3.777, 4.44], [2.518, 6.294, 4.444], [-2.518, 6.293, 4.445], [-2.522, 3.777, 4.445], [0.003, 6.294, 4.455], [-0.002, 1.26, 4.454], [-0.001, 8.81, 4.452], [-0.0, 3.777, 4.453], [-3.764, 6.296, 5.338], [1.275, 6.296, 5.339], [3.762, 3.779, 5.334], [-1.272, 6.294, 5.336], [-1.274, 3.778, 5.333], [3.763, 6.294, 5.34], [1.274, 3.778, 5.332], [-3.766, 3.772, 5.338], [1.273, 7.553, 6.229], [1.27, 2.522, 6.223], [3.758, 5.034, 6.227], [1.271, 5.034, 6.223], [-1.278, 5.034, 6.227], [-1.275, 7.554, 6.223], [-3.764, 5.034, 6.223], [-1.273, 2.52, 6.226], [-0.002, 5.036, 7.064], [-0.0, 2.515, 7.066], [-0.002, 7.555, 7.062], [-0.002, 10.072, 7.065], [2.516, 2.52, 7.164], [-2.523, 5.038, 7.17], [2.518, 7.554, 7.171], [2.513, 5.031, 7.167], [-0.0, 6.297, 7.914], [-0.005, 3.775, 7.913], [-0.003, 8.812, 7.917], [0.001, 1.26, 7.919], [2.512, 3.775, 8.099], [-2.522, 6.299, 8.092], [2.518, 6.29, 8.095], [-2.523, 3.78, 8.095], [1.156, 3.775, 8.906], [-1.167, 8.809, 8.907], [-1.168, 6.297, 8.901], [1.162, 6.298, 8.903], [-1.166, 1.262, 8.906], [-1.169, 3.774, 8.905], [1.16, 8.813, 8.907], [1.165, 1.261, 8.906], [0.804, 5.037, 9.705], [4.22, 5.036, 9.713], [0.81, 2.517, 9.722], [-4.233, 5.037, 9.712], [-0.812, 5.037, 9.71], [-0.809, 7.551, 9.719], [0.807, 7.555, 9.717], [-0.807, 2.518, 9.718], [3.786, 5.035, 10.716], [1.232, 5.035, 10.711], [-1.242, 7.554, 10.723], [-3.806, 5.04, 10.718], [1.24, 7.557, 10.722], [1.245, 2.526, 10.725], [-1.245, 2.516, 10.723], [-1.255, 5.044, 10.71], [-2.693, 5.179, 13.314], [2.61, 4.924, 13.314], [-0.021, 5.688, 14.224], [-1.921, 2.558, 14.226], [1.826, 2.549, 14.825], [-0.03, 9.442, 14.836], [2.208, 5.225, 15.763], [-2.387, 4.787, 15.765], [-0.925, 7.205, 16.289], [-0.408, 1.658, 16.29], [1.743, 7.576, 17.172], [-0.033, 4.323, 17.174], [3.564, 4.31, 17.959], [-3.303, 6.139, 17.957], [-1.096, 1.951, 18.779], [-0.627, 6.515, 18.779], [0.858, 8.943, 19.426], [1.331, 3.435, 19.424], [-1.503, 4.278, 20.248], [1.704, 6.112, 20.247], [0.265, 1.063, 21.035], [-1.512, 7.876, 21.033]]}, "structure_relaxed_in_r2scan": {"lattice_angstrom": [[5.035, 5.035, 0.0], [-5.035, 5.035, 0.0], [0.437, -2.205, 38.309]], "species": ["Ge", "Ge", "Ge", "Ge", "Zr", "Zr", "Zr", "Zr", "Ge", "Ge", "H", "H", "H", "H", "H", "H", "H", "H", "C", "C", "C", "C", "C", "C", "C", "C", "C", "C", "C", "C", "C", "C", "C", "C", "C", "C", "C", "C", "C", "C", "C", "C", "C", "C", "C", "C", "C", "C", "C", "C", "C", "C", "C", "C", "C", "C", "C", "C", "C", "C", "C", "C", "C", "C", "C", "C", "C", "C", "C", "C", "C", "C", "C", "C", "C", "C", "C", "C", "C", "C", "C", "C", "C", "C", "C", "C", "C", "C", "C", "C", "C", "C", "C", "C", "C", "C", "C", "C", "C", "C", "C", "C", "C", "C", "C", "C", "C", "C", "C", "C", "C", "C", "C", "C", "C", "C", "C", "C", "C", "C", "C", "C", "C", "C", "C", "C", "C", "C", "C", "C", "C", "C", "C", "C", "C", "C", "C", "C", "C", "C", "C", "C", "C", "C", "C", "C", "C", "C", "C", "C", "C", "C", "C", "C", "C", "C", "C", "C", "C", "C", "C", "C", "C", "C", "C", "C", "C", "C", "C", "C", "C", "C", "C", "C", "C", "C", "C", "C", "C", "C", "C", "C", "C", "C", "C", "C", "C", "C", "C", "C", "C", "C", "C", "C", "C", "C", "C", "C", "C", "C", "C", "C", "H", "H", "H", "H", "H", "H", "H", "H", "Ge", "Ge", "Zr", "Zr", "Zr", "Zr", "Ge", "Ge", "Ge", "Ge", "Zr", "Zr", "Zr", "Zr", "Ge", "Ge", "Ge", "Ge", "Zr", "Zr", "Zr", "Zr"], "cartesian_positions_angstrom": [[-4.272, 5.47, -16.338], [0.257, 5.978, -16.337], [-2.359, 2.426, -15.835], [2.248, 2.855, -15.835], [-1.942, 5.094, -14.878], [-0.12, 8.307, -14.877], [-0.136, 1.959, -14.259], [1.785, 5.078, -14.258], [-2.502, 7.478, -13.406], [-2.771, 2.715, -13.406], [0.003, 1.25, -10.722], [0.002, 3.798, -10.723], [0.003, 8.83, -10.717], [-2.508, 6.28, -10.716], [2.515, 6.278, -10.722], [-2.516, 3.8, -10.722], [2.525, 3.793, -10.718], [0.002, 6.285, -10.725], [0.002, 0.812, -9.717], [0.005, 9.265, -9.713], [0.003, 4.23, -9.716], [-2.518, 5.848, -9.712], [-2.515, 4.229, -9.717], [0.0, 5.851, -9.719], [2.521, 4.229, -9.714], [2.519, 5.85, -9.715], [3.779, 6.201, -8.904], [-1.259, 6.202, -8.904], [-3.771, 3.87, -8.904], [3.781, 3.871, -8.903], [-3.777, 6.202, -8.902], [-1.257, 3.872, -8.904], [1.261, 3.87, -8.903], [1.26, 6.202, -8.904], [-1.262, 2.518, -8.099], [-1.257, 7.554, -8.097], [1.26, 2.517, -8.097], [1.259, 7.555, -8.099], [3.778, 5.037, -7.915], [-3.774, 5.035, -7.917], [-1.259, 5.037, -7.916], [1.261, 5.037, -7.917], [0.002, 7.553, -7.172], [-2.517, 7.553, -7.173], [-2.52, 2.517, -7.171], [-0.001, 2.518, -7.175], [0.002, 5.034, -7.07], [-2.517, 5.036, -7.064], [2.518, 5.036, -7.066], [0.002, 10.073, -7.068], [2.517, 6.308, -6.228], [0.0, 6.307, -6.233], [-0.001, 1.275, -6.23], [-2.519, 6.31, -6.226], [2.52, 3.761, -6.228], [-0.001, 3.761, -6.23], [-2.518, 3.761, -6.228], [0.002, 8.799, -6.23], [1.259, 8.798, -5.339], [1.256, 6.307, -5.34], [-1.256, 6.308, -5.339], [-1.259, 1.272, -5.34], [1.258, 3.763, -5.34], [1.256, 1.272, -5.338], [-1.259, 3.762, -5.34], [-1.257, 8.798, -5.339], [-3.778, 5.034, -4.456], [-1.259, 5.033, -4.456], [3.777, 5.035, -4.458], [1.26, 5.034, -4.456], [-1.259, 2.516, -4.448], [1.26, 7.552, -4.447], [-1.26, 7.554, -4.446], [1.258, 2.517, -4.446], [0.0, 0.0, -3.561], [0.0, 2.518, -3.561], [-2.518, 2.518, -3.561], [-2.518, 5.036, -3.561], [2.518, 2.518, -3.561], [2.518, 5.036, -3.561], [0.0, 5.036, -3.561], [0.0, 7.553, -3.561], [0.0, 1.259, -2.67], [0.0, 3.777, -2.67], [-2.518, 3.777, -2.67], [-2.518, 6.294, -2.67], [2.518, 3.777, -2.67], [2.518, 6.294, -2.67], [0.0, 6.294, -2.67], [0.0, 8.812, -2.67], [-3.777, 3.777, -1.78], [1.259, 1.259, -1.78], [-1.259, 1.259, -1.78], [-1.259, 3.777, -1.78], [-1.259, 6.294, -1.78], [3.777, 3.777, -1.78], [1.259, 3.777, -1.78], [1.259, 6.294, -1.78], [-3.777, 5.036, -0.89], [1.259, 2.518, -0.89], [-1.259, 2.518, -0.89], [-1.259, 5.036, -0.89], [-1.259, 7.553, -0.89], [3.777, 5.036, -0.89], [1.259, 5.036, -0.89], [1.259, 7.553, -0.89], [-2.518, 2.518, 0.0], [-2.518, 5.036, 0.0], [0.0, 0.0, 0.0], [0.0, 2.518, 0.0], [0.0, 5.036, 0.0], [0.0, 7.553, 0.0], [2.518, 2.518, 0.0], [2.518, 5.036, 0.0], [-2.518, 3.777, 0.89], [-2.518, 6.294, 0.89], [0.0, 1.259, 0.89], [0.0, 3.777, 0.89], [0.0, 6.294, 0.89], [0.0, 8.812, 0.89], [2.518, 3.777, 0.89], [2.518, 6.294, 0.89], [-1.259, 1.259, 1.78], [-1.259, 3.777, 1.78], [-3.777, 3.777, 1.78], [1.259, 1.259, 1.78], [1.259, 3.777, 1.78], [1.259, 6.294, 1.78], [-1.259, 6.294, 1.78], [3.777, 3.777, 1.78], [-1.259, 2.518, 2.67], [-1.259, 5.036, 2.67], [-3.777, 5.036, 2.67], [1.259, 2.518, 2.67], [1.259, 5.036, 2.67], [1.259, 7.553, 2.67], [-1.259, 7.553, 2.67], [3.777, 5.036, 2.67], [0.0, 0.0, 3.561], [0.0, 2.518, 3.561], [-2.518, 2.518, 3.561], [-2.518, 5.036, 3.561], [2.518, 2.518, 3.561], [2.518, 5.036, 3.561], [0.0, 5.036, 3.561], [0.0, 7.553, 3.561], [2.519, 3.776, 4.447], [2.519, 6.296, 4.447], [-2.516, 6.294, 4.447], [-2.517, 3.775, 4.447], [0.001, 6.293, 4.457], [0.002, 1.258, 4.457], [-0.002, 8.812, 4.457], [-0.001, 3.778, 4.457], [-3.761, 6.294, 5.341], [1.273, 6.295, 5.34], [3.763, 3.778, 5.342], [-1.271, 6.293, 5.339], [-1.272, 3.777, 5.34], [3.766, 6.293, 5.339], [1.272, 3.777, 5.339], [-3.764, 3.777, 5.338], [1.273, 7.554, 6.229], [1.27, 2.519, 6.231], [3.766, 5.037, 6.231], [1.272, 5.036, 6.231], [-1.274, 5.035, 6.231], [-1.277, 7.551, 6.23], [-3.763, 5.035, 6.232], [-1.279, 2.516, 6.228], [-0.001, 5.037, 7.069], [-0.006, 2.518, 7.07], [-0.002, 7.557, 7.069], [0.001, 10.074, 7.072], [2.515, 2.52, 7.175], [-2.518, 5.036, 7.177], [2.516, 7.552, 7.176], [2.519, 5.038, 7.174], [-0.002, 6.296, 7.918], [-0.008, 3.779, 7.919], [-0.006, 8.816, 7.922], [-0.004, 1.261, 7.923], [2.515, 3.778, 8.102], [-2.522, 6.298, 8.099], [2.515, 6.296, 8.104], [-2.52, 3.774, 8.098], [1.16, 3.782, 8.907], [-1.169, 8.814, 8.911], [-1.17, 6.297, 8.903], [1.161, 6.292, 8.909], [-1.171, 1.263, 8.909], [-1.172, 3.774, 8.908], [1.164, 8.815, 8.906], [1.164, 1.256, 8.91], [0.797, 5.035, 9.723], [4.218, 5.04, 9.716], [0.811, 2.519, 9.723], [-4.234, 5.034, 9.723], [-0.821, 5.037, 9.712], [-0.815, 7.554, 9.716], [0.807, 7.556, 9.721], [-0.81, 2.519, 9.717], [3.791, 5.04, 10.723], [1.231, 5.034, 10.728], [-1.244, 7.561, 10.723], [-3.804, 5.039, 10.728], [1.244, 7.558, 10.725], [1.249, 2.526, 10.726], [-1.238, 2.514, 10.726], [-1.256, 5.041, 10.716], [-2.714, 5.166, 13.38], [2.596, 4.897, 13.38], [-0.041, 5.646, 14.23], [-1.954, 2.532, 14.232], [1.765, 2.516, 14.85], [-0.056, 9.374, 14.852], [2.182, 5.184, 15.806], [-2.423, 4.755, 15.807], [-0.941, 7.174, 16.309], [-0.432, 1.631, 16.312], [1.742, 7.566, 17.208], [-0.041, 4.314, 17.209], [3.579, 4.286, 17.979], [-3.321, 6.15, 17.98], [-1.101, 1.94, 18.822], [-0.632, 6.507, 18.822], [0.894, 8.969, 19.458], [1.362, 3.466, 19.458], [-1.452, 4.291, 20.3], [1.719, 6.154, 20.3], [0.302, 1.092, 21.072], [-1.48, 7.909, 21.071]]}}, {"contact_face": "(010)", "contact_strains_percent": [6.3, -6.9], "area_angstrom2": 38.0, "formula": "C132H12Ge16Zr16", "electron_barrier_eV": 4.45, "hole_barrier_eV": 0.85, "interface_energy_J_per_m2": 1.49, "k_mesh": [6, 4, 1], "largest_force_eV_per_angstrom": 0.238, "relaxation_settled": true, "thickest_mixed_layer_angstrom": 0.0, "contact_atoms": 32, "contact_atoms_over_3.6_angstrom_from_the_semiconductors": 32, "structure_from_the_learned_potential": {"lattice_angstrom": [[5.035, 0.0, 0.0], [0.0, 7.553, 0.0], [0.674, 3.231, 40.198]], "species": ["Ge", "Ge", "Zr", "Zr", "Zr", "Zr", "Ge", "Ge", "H", "H", "H", "H", "H", "H", "C", "C", "C", "C", "C", "C", "C", "C", "C", "C", "C", "C", "C", "C", "C", "C", "C", "C", "C", "C", "C", "C", "C", "C", "C", "C", "C", "C", "C", "C", "C", "C", "C", "C", "C", "C", "C", "C", "C", "C", "C", "C", "C", "C", "C", "C", "C", "C", "C", "C", "C", "C", "C", "C", "C", "C", "C", "C", "C", "C", "C", "C", "C", "C", "C", "C", "C", "C", "C", "C", "C", "C", "C", "C", "C", "C", "C", "C", "C", "C", "C", "C", "C", "C", "C", "C", "C", "C", "C", "C", "C", "C", "C", "C", "C", "C", "C", "C", "C", "C", "C", "C", "C", "C", "C", "C", "C", "C", "C", "C", "C", "C", "C", "C", "C", "C", "C", "C", "C", "C", "C", "C", "C", "C", "C", "C", "C", "C", "C", "C", "C", "C", "H", "H", "H", "H", "H", "H", "Ge", "Ge", "Zr", "Zr", "Zr", "Zr", "Ge", "Ge", "Ge", "Ge", "Zr", "Zr", "Ge", "Zr", "Zr", "Ge", "Ge", "Ge", "Zr", "Zr", "Ge", "Zr", "Zr", "Ge"], "cartesian_positions_angstrom": [[1.657, 2.843, -14.795], [0.696, 6.617, -14.798], [4.284, 1.657, -14.792], [3.104, 5.434, -14.787], [0.495, 4.524, -13.022], [1.864, 0.742, -13.026], [3.061, 3.334, -12.696], [4.335, 7.118, -12.696], [1.243, 1.25, -9.835], [1.249, 3.763, -9.821], [1.25, 6.295, -9.829], [3.8, 1.25, -9.835], [3.8, 3.767, -9.825], [3.808, 6.303, -9.837], [4.23, 1.258, -8.829], [0.81, 1.254, -8.826], [0.808, 3.768, -8.818], [0.818, 6.288, -8.824], [4.236, 6.291, -8.83], [4.233, 3.771, -8.82], [3.874, -0.003, -8.023], [1.175, -0.003, -8.019], [3.875, 5.034, -8.018], [1.167, 5.027, -8.015], [1.169, 2.51, -8.016], [3.873, 2.514, -8.015], [2.52, 2.509, -7.209], [2.525, -0.002, -7.205], [2.521, 5.03, -7.208], [5.042, 0.001, -7.032], [5.039, 2.512, -7.03], [0.002, 5.036, -7.028], [2.518, 6.29, -6.287], [2.521, 1.255, -6.284], [2.515, 3.769, -6.287], [0.003, 6.295, -6.178], [5.034, 3.773, -6.182], [5.036, 1.256, -6.174], [3.76, 3.772, -5.346], [3.761, 1.263, -5.338], [1.278, 1.257, -5.344], [1.277, 6.297, -5.34], [1.27, 3.776, -5.342], [3.762, 6.296, -5.343], [3.764, 5.032, -4.456], [1.272, 5.035, -4.451], [3.762, 2.522, -4.448], [1.273, 2.516, -4.453], [1.273, 0.002, -4.448], [3.762, 0.001, -4.45], [2.518, 0.0, -3.561], [2.518, 2.518, -3.561], [2.518, 5.036, -3.561], [0.0, 0.0, -3.561], [0.0, 2.518, -3.561], [0.0, 5.036, -3.561], [2.518, 1.259, -2.67], [2.518, 3.777, -2.67], [2.518, 6.294, -2.67], [0.0, 1.259, -2.67], [0.0, 3.777, -2.67], [5.036, 6.294, -2.67], [3.777, 6.294, -1.78], [3.777, 1.259, -1.78], [3.777, 3.777, -1.78], [1.259, 6.294, -1.78], [1.259, 1.259, -1.78], [1.259, 3.777, -1.78], [3.777, 7.553, -0.89], [3.777, 2.518, -0.89], [3.777, 5.036, -0.89], [1.259, 7.553, -0.89], [1.259, 2.518, -0.89], [1.259, 5.036, -0.89], [0.0, 5.036, 0.0], [0.0, 0.0, 0.0], [0.0, 2.518, 0.0], [2.518, 5.036, 0.0], [2.518, 0.0, 0.0], [2.518, 2.518, 0.0], [0.0, 6.294, 0.89], [0.0, 1.259, 0.89], [0.0, 3.777, 0.89], [2.518, 6.294, 0.89], [2.518, 1.259, 0.89], [2.518, 3.777, 0.89], [1.259, 3.777, 1.78], [1.259, 6.294, 1.78], [1.259, 1.259, 1.78], [3.777, 3.777, 1.78], [3.777, 6.294, 1.78], [3.777, 1.259, 1.78], [1.259, 5.036, 2.67], [1.259, 7.553, 2.67], [1.259, 2.518, 2.67], [3.777, 5.036, 2.67], [3.777, 7.553, 2.67], [3.777, 2.518, 2.67], [2.518, 2.518, 3.561], [2.518, 5.036, 3.561], [2.518, 0.0, 3.561], [5.036, 2.518, 3.561], [5.036, 5.036, 3.561], [5.036, 0.0, 3.561], [2.516, 1.258, 4.442], [2.517, 6.296, 4.444], [2.516, 3.776, 4.446], [5.032, 1.26, 4.451], [-0.002, 3.777, 4.454], [5.034, 6.293, 4.451], [3.762, 1.254, 5.333], [1.269, 1.256, 5.332], [3.762, 3.778, 5.34], [3.764, 6.289, 5.336], [1.269, 3.775, 5.34], [1.27, 6.289, 5.335], [1.269, 2.513, 6.222], [3.757, 2.515, 6.222], [3.752, -0.005, 6.224], [3.753, 5.035, 6.229], [1.267, 7.548, 6.221], [1.268, 5.034, 6.225], [-0.004, 2.516, 7.06], [5.03, 5.038, 7.057], [5.028, 0.0, 7.06], [2.511, 2.515, 7.165], [2.509, 5.035, 7.166], [2.508, -0.002, 7.167], [5.024, 3.779, 7.909], [5.029, 6.294, 7.913], [5.028, 1.259, 7.912], [2.507, 6.294, 8.09], [2.508, 1.257, 8.091], [2.507, 3.774, 8.089], [3.86, 1.259, 8.895], [1.158, 1.261, 8.898], [3.859, 6.296, 8.902], [1.155, 3.776, 8.901], [3.858, 3.775, 8.903], [1.158, 6.294, 8.907], [4.221, 5.034, 9.703], [4.219, 2.513, 9.703], [0.798, 2.517, 9.708], [0.793, 5.034, 9.706], [4.219, 0.005, 9.704], [0.801, 0.005, 9.71], [1.235, 2.515, 10.71], [3.781, 5.039, 10.705], [3.784, 2.517, 10.708], [3.773, 7.554, 10.704], [1.228, 5.031, 10.712], [1.235, 0.012, 10.713], [1.211, 2.355, 13.583], [2.475, 6.136, 13.598], [3.682, 1.167, 13.909], [5.044, 4.94, 13.904], [2.433, 4.031, 15.677], [1.258, 0.26, 15.678], [4.841, 2.848, 15.684], [3.89, 6.623, 15.685], [1.394, 2.295, 17.636], [2.3, 6.072, 17.638], [4.95, 4.899, 17.637], [3.779, 1.122, 17.637], [3.907, 6.63, 19.568], [1.261, 0.25, 19.578], [2.438, 4.021, 19.578], [4.827, 2.852, 19.568], [1.39, 2.291, 21.517], [2.311, 6.068, 21.518], [4.956, 4.897, 21.507], [3.778, 1.119, 21.509], [3.914, 6.628, 23.45], [1.265, 0.245, 23.45], [2.438, 4.018, 23.45], [4.822, 2.848, 23.448]]}, "structure_relaxed_in_r2scan": {"lattice_angstrom": [[5.035, 0.0, 0.0], [0.0, 7.553, 0.0], [0.686, 3.243, 40.226]], "species": ["Ge", "Ge", "Zr", "Zr", "Zr", "Zr", "Ge", "Ge", "H", "H", "H", "H", "H", "H", "C", "C", "C", "C", "C", "C", "C", "C", "C", "C", "C", "C", "C", "C", "C", "C", "C", "C", "C", "C", "C", "C", "C", "C", "C", "C", "C", "C", "C", "C", "C", "C", "C", "C", "C", "C", "C", "C", "C", "C", "C", "C", "C", "C", "C", "C", "C", "C", "C", "C", "C", "C", "C", "C", "C", "C", "C", "C", "C", "C", "C", "C", "C", "C", "C", "C", "C", "C", "C", "C", "C", "C", "C", "C", "C", "C", "C", "C", "C", "C", "C", "C", "C", "C", "C", "C", "C", "C", "C", "C", "C", "C", "C", "C", "C", "C", "C", "C", "C", "C", "C", "C", "C", "C", "C", "C", "C", "C", "C", "C", "C", "C", "C", "C", "C", "C", "C", "C", "C", "C", "C", "C", "C", "C", "C", "C", "C", "C", "C", "C", "C", "C", "H", "H", "H", "H", "H", "H", "Ge", "Ge", "Zr", "Zr", "Zr", "Zr", "Ge", "Ge", "Ge", "Ge", "Zr", "Zr", "Ge", "Zr", "Zr", "Ge", "Ge", "Ge", "Zr", "Zr", "Ge", "Zr", "Zr", "Ge"], "cartesian_positions_angstrom": [[1.611, 2.835, -14.811], [0.705, 6.609, -14.812], [4.262, 1.655, -14.782], [3.089, 5.431, -14.779], [0.481, 4.534, -13.021], [1.832, 0.757, -13.024], [3.043, 3.36, -12.748], [4.307, 7.141, -12.752], [1.234, 1.266, -9.835], [1.248, 3.782, -9.837], [1.234, 6.29, -9.841], [3.803, 1.26, -9.843], [3.794, 3.776, -9.833], [3.806, 6.297, -9.847], [4.222, 1.256, -8.832], [0.805, 1.259, -8.823], [0.808, 3.78, -8.832], [0.807, 6.292, -8.831], [4.226, 6.294, -8.836], [4.227, 3.78, -8.827], [3.869, -0.004, -8.02], [1.168, -0.003, -8.021], [3.868, 5.038, -8.02], [1.169, 5.034, -8.02], [1.168, 2.523, -8.023], [3.87, 2.518, -8.023], [2.519, 2.516, -7.214], [2.518, -0.002, -7.212], [2.519, 5.03, -7.211], [5.036, 0.001, -7.033], [5.036, 2.52, -7.032], [-0.002, 5.036, -7.031], [2.519, 6.29, -6.288], [2.518, 1.257, -6.286], [2.518, 3.773, -6.284], [0.001, 6.296, -6.18], [5.036, 3.777, -6.176], [5.035, 1.26, -6.18], [3.763, 3.779, -5.339], [3.763, 1.259, -5.34], [1.272, 1.26, -5.34], [1.274, 6.294, -5.343], [1.272, 3.779, -5.34], [3.763, 6.295, -5.342], [3.762, 5.038, -4.45], [1.275, 5.038, -4.45], [3.763, 2.519, -4.452], [1.273, 2.52, -4.452], [1.273, -0.001, -4.452], [3.763, -0.0, -4.451], [2.518, 0.0, -3.561], [2.518, 2.518, -3.561], [2.518, 5.036, -3.561], [0.0, 0.0, -3.561], [0.0, 2.518, -3.561], [0.0, 5.036, -3.561], [2.518, 1.259, -2.67], [2.518, 3.777, -2.67], [2.518, 6.294, -2.67], [0.0, 1.259, -2.67], [0.0, 3.777, -2.67], [5.036, 6.294, -2.67], [3.777, 6.294, -1.78], [3.777, 1.259, -1.78], [3.777, 3.777, -1.78], [1.259, 6.294, -1.78], [1.259, 1.259, -1.78], [1.259, 3.777, -1.78], [3.777, 7.553, -0.89], [3.777, 2.518, -0.89], [3.777, 5.036, -0.89], [1.259, 7.553, -0.89], [1.259, 2.518, -0.89], [1.259, 5.036, -0.89], [0.0, 5.036, 0.0], [0.0, 0.0, 0.0], [0.0, 2.518, 0.0], [2.518, 5.036, 0.0], [2.518, 0.0, 0.0], [2.518, 2.518, 0.0], [0.0, 6.294, 0.89], [0.0, 1.259, 0.89], [0.0, 3.777, 0.89], [2.518, 6.294, 0.89], [2.518, 1.259, 0.89], [2.518, 3.777, 0.89], [1.259, 3.777, 1.78], [1.259, 6.294, 1.78], [1.259, 1.259, 1.78], [3.777, 3.777, 1.78], [3.777, 6.294, 1.78], [3.777, 1.259, 1.78], [1.259, 5.036, 2.67], [1.259, 7.553, 2.67], [1.259, 2.518, 2.67], [3.777, 5.036, 2.67], [3.777, 7.553, 2.67], [3.777, 2.518, 2.67], [2.518, 2.518, 3.561], [2.518, 5.036, 3.561], [2.518, 0.0, 3.561], [5.036, 2.518, 3.561], [5.036, 5.036, 3.561], [5.036, 0.0, 3.561], [2.518, 1.259, 4.448], [2.519, 6.294, 4.446], [2.517, 3.778, 4.447], [5.035, 1.259, 4.462], [-0.002, 3.775, 4.46], [5.034, 6.295, 4.46], [3.76, 1.258, 5.344], [1.274, 1.257, 5.342], [3.759, 3.774, 5.342], [3.761, 6.291, 5.341], [1.272, 3.777, 5.339], [1.274, 6.291, 5.339], [1.269, 2.517, 6.231], [3.759, 2.518, 6.232], [3.761, -0.005, 6.231], [3.758, 5.033, 6.233], [1.27, 7.55, 6.23], [1.272, 5.033, 6.232], [-0.004, 2.517, 7.073], [5.034, 5.034, 7.074], [5.033, -0.002, 7.072], [2.513, 2.516, 7.178], [2.513, 5.036, 7.182], [2.514, 0.0, 7.175], [5.032, 3.775, 7.924], [5.031, 6.294, 7.923], [5.03, 1.257, 7.922], [2.515, 6.297, 8.104], [2.512, 1.259, 8.105], [2.513, 3.774, 8.104], [3.863, 1.255, 8.915], [1.161, 1.257, 8.913], [3.863, 6.292, 8.912], [1.164, 3.773, 8.913], [3.862, 3.775, 8.913], [1.164, 6.293, 8.915], [4.221, 5.034, 9.722], [4.224, 2.516, 9.724], [0.807, 2.517, 9.725], [0.806, 5.031, 9.726], [4.222, -0.004, 9.726], [0.805, -0.001, 9.725], [1.226, 2.515, 10.735], [3.787, 5.034, 10.73], [3.794, 2.514, 10.734], [3.79, 7.546, 10.734], [1.238, 5.034, 10.736], [1.232, -0.003, 10.732], [1.218, 2.323, 13.602], [2.481, 6.103, 13.598], [3.692, 1.152, 13.871], [5.044, 4.928, 13.87], [2.434, 4.032, 15.629], [1.262, 0.256, 15.63], [4.818, 2.853, 15.661], [3.913, 6.627, 15.659], [1.405, 2.282, 17.608], [2.288, 6.058, 17.608], [4.934, 4.877, 17.611], [3.795, 1.1, 17.61], [3.916, 6.634, 19.563], [1.273, 0.27, 19.572], [2.418, 4.045, 19.572], [4.81, 2.858, 19.563], [1.398, 2.295, 21.511], [2.291, 6.071, 21.511], [4.934, 4.883, 21.502], [3.79, 1.106, 21.501], [3.92, 6.648, 23.466], [1.274, 0.275, 23.464], [2.413, 4.052, 23.464], [4.803, 2.87, 23.465]]}}], "notes_on_the_results": {"notes": ["at hole barriers under 0.59 eV the Fermi level is inside r²SCAN's own valence band, whose holes may hold the barrier up"]}, "run_times": ["structure search with the learned potential PET-MAD, 4 runs (172 to 232 atoms): 1,211 to 1,863 s each on 16 vCPUs (AMD EPYC).", "r²SCAN relaxation in our DFT code, 2 runs (176 to 232 atoms): 180 to 213 s each on 16 vCPUs (AMD EPYC, Intel Xeon).", "r²SCAN single point in our DFT code, 2 runs (176 to 232 atoms): 733 to 921 s each on 16 vCPUs (Intel Xeon)."]}